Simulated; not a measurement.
{"formula": "Na2B4O7", "space_group": "P-1", "property": "relaxed structure and ground state", "method": {"name": "MS2", "program": "VASP 6.6.1", "in_general": "The crystal is relaxed with density functional theory in VASP, a plane-wave PAW code, using MS2, a meta-GGA functional, with spin. DFT starts from a learned potential's guess (PET-MAD or PET-OMat) where that lies near the starting structure, and from the starting structure too where the guess goes far. A few collinear magnetic orders are tried wherever a moment survives, and the relaxation keeps the starting symmetry unless such an order lowers it. All this is at 0 K, for perfectly ordered crystals, without zero-point energy, spin–orbit coupling, a Hubbard U or long-range dispersion forces. VASP gives the energies, forces and stresses, and our own optimiser moves the atoms and the cell, with the stress corrected for the finite cutoff. In our tests, runs on one structure settled in states up to 0.17 eV per atom apart, and volumes were up to 8% too small."}, "structure": {"cell": {"a": 6.519, "b": 8.617, "c": 10.469, "alpha": 93.18, "beta": 94.6, "gamma": 90.6}, "sites": [["Na", "2i", 0.027, 0.0417, 0.2702], ["Na", "2i", 0.0591, 0.5815, 0.6433], ["Na", "2i", 0.3258, 0.1591, 0.481], ["Na", "2i", 0.3893, 0.3657, 0.8873], ["B", "2i", 0.1089, 0.3172, 0.0772], ["B", "2i", 0.1537, 0.746, 0.091], ["B", "2i", 0.1697, 0.7781, 0.4733], ["B", "2i", 0.2506, 0.7404, 0.8688], ["B", "2i", 0.3401, 0.5566, 0.3642], ["B", "2i", 0.3797, 0.816, 0.2985], ["B", "2i", 0.4284, 0.3227, 0.2287], ["B", "2i", 0.4491, 0.9471, 0.7797], ["O", "2i", 0.0244, 0.8197, 0.5464], ["O", "2i", 0.0277, 0.7074, 0.8352], ["O", "2i", 0.051, 0.2952, 0.9466], ["O", "2i", 0.1875, 0.8091, 0.2125], ["O", "2i", 0.1912, 0.6135, 0.4421], ["O", "2i", 0.2834, 0.9034, 0.8408], ["O", "2i", 0.3016, 0.724, 0.0083], ["O", "2i", 0.3063, 0.3615, 0.1089], ["O", "2i", 0.3142, 0.8756, 0.4242], ["O", "2i", 0.3476, 0.4006, 0.344], ["O", "2i", 0.3607, 0.6351, 0.7876], ["O", "2i", 0.3997, 0.1545, 0.2512], ["O", "2i", 0.4523, 0.0972, 0.7442], ["O", "2i", 0.4618, 0.6575, 0.3087]], "relaxed_in": "MS2", "starting_structure": "a measured one from the Crystallography Open Database", "before_relaxation": {"space_group": "P-1", "cell": {"a": 6.549, "b": 8.626, "c": 10.491, "alpha": 93.25, "beta": 94.87, "gamma": 90.84}, "sites": [["Na", "2i", 0.0229, 0.0362, 0.2725], ["Na", "2i", 0.0608, 0.5781, 0.6437], ["Na", "2i", 0.3247, 0.1606, 0.4823], ["Na", "2i", 0.3898, 0.367, 0.8875], ["B", "2i", 0.1079, 0.3192, 0.0778], ["B", "2i", 0.1555, 0.7444, 0.0909], ["B", "2i", 0.1715, 0.7778, 0.4741], ["B", "2i", 0.2507, 0.7399, 0.8685], ["B", "2i", 0.3445, 0.556, 0.3666], ["B", "2i", 0.3817, 0.8155, 0.2994], ["B", "2i", 0.4291, 0.3227, 0.2288], ["B", "2i", 0.4489, 0.9466, 0.7797], ["O", "2i", 0.0253, 0.8189, 0.5449], ["O", "2i", 0.0281, 0.7053, 0.8351], ["O", "2i", 0.049, 0.2966, 0.9473], ["O", "2i", 0.1913, 0.8067, 0.2124], ["O", "2i", 0.1965, 0.6127, 0.4443], ["O", "2i", 0.284, 0.9026, 0.8408], ["O", "2i", 0.3016, 0.7226, 0.008], ["O", "2i", 0.3049, 0.3636, 0.1101], ["O", "2i", 0.3144, 0.8756, 0.4243], ["O", "2i", 0.3513, 0.4007, 0.345], ["O", "2i", 0.3607, 0.6348, 0.7879], ["O", "2i", 0.4005, 0.1544, 0.2497], ["O", "2i", 0.4516, 0.096, 0.7425], ["O", "2i", 0.4653, 0.6584, 0.3116]]}}, "values": {"volume_Å3_per_atom": 11.25, "density_g_per_cm3": 2.28, "formation_energy_eV_per_atom": -2.402, "band_gap_eV": 4.99, "least_direct_gap_eV": 5.04, "magnetic_order": "none"}, "measured": ["Measured at 298 K: a = 6.549 Å, b = 8.626 Å, c = 10.491 Å, α = 93.25°, β = 94.87° and γ = 90.84° (Nishiyasu and Kyono, Journal of Mineralogical and Petrological Sciences, 2023; COD 1570775). The relaxed volume is 0.7% smaller. In the measured cell, the relaxed fractional coordinates put every atom within 0.07 Å of its measured place."], "notes_on_the_results": {"notes": ["Relaxed Na₂B₄O₇: space group P-1, 52 atoms in the primitive cell, 11.25 Å³ per atom, 2.28 g/cm³", "Neighbours: Na1 has 6 O at 2.25 to 2.83 Å [1 more O at 3.32 Å]. Na2 has 6 O at 2.25 to 2.67 Å. Na3 has 7 O at 2.29 to 2.89 Å. Na4 has 7 O at 2.34 to 3.06 Å [2 more O at 3.34 to 3.37 Å]. B1, B2, B3, B5 and B8 have 3 O at 1.31 to 1.45 Å. B4, B6 and B7 have 4 O at 1.43 to 1.49 Å. O1 has 1 B at 1.31 Å and 3 Na (1 at 2.25, 1 at 2.29 and 1 at 2.34 Å). O2, O5, O11 and O12 have 2 B at 1.35 to 1.49 Å (116 to 124° apart) and 2 Na at 2.25 to 2.63 Å. O3, O4, O6 and O7 have 2 B at 1.35 to 1.49 Å (118 to 129° apart) and 1 Na at 2.32 to 2.42 Å. O8 and O14 have 2 B at 1.35 to 1.49 Å (115 to 125° apart) and 2 Na (1 at 2.34 to 2.43 and 1 at 2.89 to 3.06 Å). O9 has 2 B at 1.40 and 1.48 Å (113° apart) and 3 Na (1 at 2.48, 1 at 2.50 and 1 at 2.83 Å). O10 and O13 have 2 B at 1.35 to 1.48 Å (124 to 129° apart) and 2 Na at 2.60 to 2.89 Å. The shortest Na–B distance is 2.66 Å and Na–Na 2.95 Å.", "Formation energy: −2.402 eV per atom, from bcc Na (space group Im-3m), α-rhombohedral B (space group R-3m) and O₂ molecules.", "Magnetism: no moments survive from a start with parallel spins.", "Band gap (MS2): 4.99 eV, indirect, from the zone-boundary point k = (0, 0.5, −0.5) to Γ. The least direct gap is 5.04 eV, at Γ. Here k is in the reciprocal axes of the conventional cell."]}, "run_times": {"this_calculation": ["The learned potential PET-MAD, first guess at the structure, which DFT may not use (52 atoms): 20 s on 4 vCPUs (Intel Xeon).", "VASP, MS2 single point, 2 runs (52 atoms): 9.9 min (12 k-points, spin-polarised, light settings) and 15 min (40 k-points) on 16 vCPUs (AMD EPYC).", "The learned potential PET-OMat, finite-difference Hessian to precondition DFT's relaxation (52 atoms): 40 s on 4 vCPUs (AMD EPYC).", "VASP, MS2 relaxation (52 atoms, 12 k-points, 7 steps): 26 min on 16 vCPUs (AMD EPYC).", "VASP, MS2 single point with band energies (52 atoms, 18 k-points, bands at 101 k-points): 52 min on 16 vCPUs (AMD EPYC).", "Together these used 27 vCPU-hours."]}}